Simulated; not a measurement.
{"formula": "Ca5Zn2Al", "space_group": "I4/mcm", "property": "phonon-limited electrical resistivity", "method": {"name": "An attempt at harmonic phonons and their coupling to each spin's electrons by linear response in PBEsol, without spin–orbit coupling", "program": "dft", "known_error": "It leaves out magnons and disorder of the spins, and in our tests it gave 0.24 to 0.79 times the measured resistivities of seven magnets that are ordered at 300 K, and Fe's current a polarisation of 21%, against 77% measured in a film (arXiv:2412.20531)."}, "notes": ["It's in PBEsol since we don't run r²SCAN's linear response on magnets."], "caution": "The crystal's structure or ground state is in some doubt; see the notes after the results.", "structure": {"cell": {"a": 7.914, "c": 15.237}, "sites": [["Ca", "4c", 0, 0, 0], ["Ca", "16l", 0.1763, 0.6763, 0.1459], ["Zn", "8h", 0.3896, 0.8896, 0], ["Al", "4a", 0, 0, 0.25]], "relaxed_in": "r²SCAN", "starting_structure": "a calculated one from the Alexandria database"}, "values": {"resistivity_300K_microohm_cm": null}, "ground_state": {"method": "r²SCAN", "program": "dft", "energy_above_hull_meV_per_atom": 0, "magnetic_order": "ferrimagnetic"}, "notes_on_the_results": {"notes": ["No value is given. PBEsol loses its moments, so the response would be of another state than the ground state's. Either state may be the real one.", "The remaining notes are on the crystal's structure and ground state.", "DFT often gives a metal weak moments that the real one lacks, so this one's may not be real."]}, "run_times": {"this_property": ["PBEsol single point, 2 runs (16 atoms): 12 s (3×3×3 k-mesh, spin-polarised) and 18 s (200 k-points) on 4 vCPUs (Intel Xeon).", "PBEsol single point (16 atoms, 200 k-points, spin-polarised): 21 s on 16 vCPUs (Intel Xeon).", "PBEsol relaxation (16 atoms, 75 k-points, 5 steps): 25 s on 16 vCPUs (Intel Xeon).", "Together these used 14 vCPU-minutes."]}}